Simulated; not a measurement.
{"formula": "AcPSe", "space_group": "I4mm", "property": "relaxed structure and formation energy", "method": {"name": "r²SCAN+rVV10", "program": "dft", "known_error": "On compounds with a large volume per atom in our tests, it missed measured formation enthalpies by 0.06 eV per atom and volumes by 1.7% on average."}, "notes": ["A learned potential took the relaxation's first steps, and DFT finished it. No distortion of lower symmetry was looked for, except any that an order of spins or orbitals brings, so the crystal may be unstable against one.", "The values with spin–orbit coupling rest on a further run, with no atom moved. All the others leave it out.", "The hull is built from a list of measured and predicted phases of these elements, in the same method. Most of those were relaxed by a learned potential and then loosely by DFT, which in a few left the potential's cell as it was.", "A label such as Ac1 counts that element's sites, in the structure's order.", "The formation energy is relative to fcc Ac, black P (measured enthalpies usually start from red P or else from white P, which lies higher) and trigonal Se.", "Actinium has no stable isotope, so this crystal is radioactive."], "caution": "Some of these results are doubtful; see the notes after them.", "values": {"formation_energy_eV_per_atom": -1.771, "energy_above_hull_meV_per_atom": 10, "cohesive_energy_eV_per_atom": 5.13, "band_gap_eV": 0.15, "gap_is_direct": false, "least_direct_gap_eV": 0.17, "density_g_per_cm3": 6.85, "volume_Å3_per_atom": 27.22, "magnetic_order": "none", "formation_energy_with_spin_orbit_eV_per_atom": -1.766, "band_gap_with_spin_orbit_eV": 0.16, "least_direct_gap_with_spin_orbit_eV": 0.18, "dimensions_of_bonding": 3, "is_polar": true, "nearest_neighbours_Å": {"P–P": 2.26, "Ac–Se": 3.08}, "neighbours": {"Ac1": "5 Se (4 at 3.08 and 1 at 3.13 Å) and 4 P at 3.13 Å", "Ac2": "5 Se (4 at 3.20 and 1 at 3.24 Å) and 4 P at 3.48 Å", "Ac3": "5 Se (2 at 3.09, 2 at 3.18 and 1 at 3.19 Å) and 4 P at 3.32 Å", "P": "2 P at 2.26 Å (90° apart) and 4 Ac (1 at 3.13, 2 at 3.32 and 1 at 3.48 Å)", "Se1": "5 Ac (4 at 3.09 and 1 at 3.13 Å)", "Se2": "5 Ac (4 at 3.18 and 1 at 3.24 Å)", "Se3": "5 Ac (2 at 3.08, 1 at 3.19 and 2 at 3.20 Å)"}, "lowest_mixture_of_other_formulas": [{"formula": "Ac2Se3", "space_group": "Pnma", "share_of_atoms": 0.556, "formation_energy_eV_per_atom": -2.384, "structure_is_by_analogy": true}, {"formula": "AcP2", "space_group": "Cc", "share_of_atoms": 0.267, "formation_energy_eV_per_atom": -1.245, "structure_is_by_analogy": true}, {"formula": "AcP7", "space_group": "P2_1/c", "share_of_atoms": 0.178, "formation_energy_eV_per_atom": -0.552, "structure_is_by_analogy": true}], "energy_above_that_mixture_meV_per_atom": -16}, "structure": {"cell": {"a": 6.053, "c": 17.831}, "sites": [["Ac", "2a", 0, 0, 0], ["Ac", "2a", 0, 0, 0.474], ["Ac", "4b", 0, 0.5, 0.2102], ["P", "8c", 0.187, 0.187, 0.8493], ["Se", "2a", 0, 0, 0.1756], ["Se", "2a", 0, 0, 0.6558], ["Se", "4b", 0, 0.5, 0.0314]], "relaxed_in": "r²SCAN+rVV10", "before_relaxation": {"source": "a guess, made by putting other elements into another crystal's structure, and relaxing or resizing it with learned potentials", "space_group": "I4mm", "cell": {"a": 6.082, "c": 17.971}, "sites": [["Ac", "2a", 0, 0, 0], ["Ac", "2a", 0, 0, 0.4626], ["Ac", "4b", 0, 0.5, 0.2066], ["P", "8c", 0.184, 0.184, 0.8462], ["Se", "2a", 0, 0, 0.1779], ["Se", "2a", 0, 0, 0.6504], ["Se", "4b", 0, 0.5, 0.0264]]}}, "notes_on_the_results": {"notes": ["With a gap as narrow as this crystal's, r²SCAN+rVV10 can put the wrong valley lowest, as it does in Ge.", "Through its 4 P and 5 Se, each Ac shares faces with 4 Ac, edges with 8 Ac, and corners with 4 Ac.", "The crystal lies 10 meV per atom above another structure of this formula, one from Alexandria in space group Pnma. That structure has a formation energy of −1.781 eV per atom and 27.2 Å³ per atom, and is listed with 24 atoms in its primitive cell. On its own mesh of k-points, that structure's gap is 0.8 eV in r²SCAN+rVV10 (a full calculation, which looks between those k-points, may find it up to 1 eV narrower, or closed).", "No moments survive from a start with parallel spins.", "The band gap is indirect, from the zone-boundary point k = (0.5, 0.5, 0) to a point near k = (0.51, 0, 0.04). The least direct gap lies at the zone-boundary point k = (0.5, 0.5, 0). Here k is in the reciprocal axes of the conventional cell.", "Spin–orbit coupling changes the gap by at most a third, and on average narrows the direct gaps by under a third of the least one, so the bands are taken not to be inverted by it.", "In r²SCAN+rVV10, a gap as narrow as this crystal's is often half the real one, or less."]}, "run_times": {"relaxation_and_ground_state": ["The learned potential PET-MAD, first guess at the structure, which DFT may not use (12 atoms): 16 s on 4 vCPUs (AMD EPYC).", "r²SCAN+rVV10 single point, 6 runs (12 atoms): from 28 s (32 k-points, light settings) to 1.8 min (32 k-points, spin-polarised) on 4 vCPUs (Intel Xeon), summing to 5.9 min.", "r²SCAN+rVV10 relaxation (12 atoms, 147 k-points, 8 steps): 2.8 min on 16 vCPUs (AMD EPYC).", "r²SCAN+rVV10 single point with band energies, 2 runs (12 atoms, 75 k-points): 30 s (bands at 60 k-points) and 36 s (bands at 34 k-points) on 16 vCPUs.", "r²SCAN+rVV10 single point with band energies (12 atoms, 75 k-points, bands at 15 k-points): 80 s on 4 vCPUs (Intel Xeon).", "r²SCAN+rVV10+SOC single point with band energies, 2 runs (12 atoms, 32 k-points): 96 s (bands at 10 k-points) and 8.7 min (with a search for the band edges over many further k-points) on 16 vCPUs (Intel Xeon).", "Together these used 4.3 vCPU-hours."]}}